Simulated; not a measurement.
{"material": "Cmcm Nb₂B₃(010) on I4₁md NbAs(101)", "family": "joints between two conductors", "design": {"substrate": "NbAs", "film": "Nb2B3", "fit": 1}, "method": "One abrupt interface between two stoichiometric slabs in vacuum, at 0 K, with the film strained to the substrate. Indices are on the axes of each space group's standard setting. Each crystal was relaxed beforehand in r²SCAN+rVV10 in VASP. The learned potential PET-MAD ranked its faces and endings, and with D3 chose the arrangement, and but for magnetic metals and some other magnets set the film's thinning and inner displacements and each slab's far face, which DFT holds as they are. r²SCAN+rVV10 in our DFT code (PAW, 480 eV, dipole correction) relaxed up to 6 Å on each side of the interface, and the same atoms of each slab alone, for up to three pairs of endings. The values are those of the pair with the highest work of separation less the cost of its two cuts, which is the potential's less what the bare slabs gain in DFT.", "check_against_measurements": {"summary": "The works were compared with published values for 30 pairs. The 6 pairs of solid elements, whose values rest on estimated surface energies, were 0.27 J/m² off (root mean square), but the 24 of a metal on a carbide, nitride or boride, mostly measured as liquid drops and then raised by 28% (the median by which the solid metals' calculated surface energies exceed their liquids' measured surface tensions), were 1.3 J/m² too high on average, and their differences hardly beat predicting none (1.15 against 1.26 J/m²). The work functions of 41 faces, nearly all of elements, were 0.31 eV off, and 0.11 eV too low on average. Works between other compounds, and the distance, are unchecked. About a fifth of the library was added after this comparison: most of its magnets, ordered alloys and semimetals, every crystal of over 24 atoms, and those with Pr, Nd or a noble gas.", "properties": {"work of separation": {"bar": "missed, with an error in a change of 1.18 J/m², against a bar of 0.45 and 1.44 for predicting no change", "least_change_taken_as_resolved": "1.45 J/m²"}, "contact potential": {"bar": "missed, with an error in a change of 0.41 eV, against a bar of 0.30 and 0.82 for predicting no change", "least_change_taken_as_resolved": "0.45 eV"}}}, "warnings": ["Nothing tests how far the two crystals would react in time, or whether this interface could be grown. Other faces, endings or oxygen contents can give very different values."], "substrate": {"formula": "NbAs", "space_group": "I4_1md", "lattice_lengths_A": [3.454, 3.454, 11.718], "face": "(101)", "cells_in_the_ending": 1, "outer_planes_before_relaxing": "As, Nb at 0.6 Å, Nb at 1.4 Å, As at 2.5 Å", "on_the_relaxed_bare_face": "each element's outermost atom lies at a depth of 0.0 Å for As and 0.6 Å for Nb", "bare_work_function_eV": 4.47}, "film": {"formula": "Nb2B3", "space_group": "Cmcm", "lattice_lengths_A": [3.302, 19.476, 3.123], "face": "(010)", "cells_in_the_ending": 1, "outer_planes_before_relaxing": "Nb, B at 0.7 Å, B at 1.7 Å, Nb at 2.6 Å", "on_the_relaxed_bare_face": "each element's outermost atom lies at a depth of 0.0 Å for Nb and 0.7 Å for B", "note": "The lattice lengths are the unstrained crystal's, and the bare levels the strained film's.", "bare_work_function_eV": 4.09}, "fit": "6 cells of Nb₂B₃(010) on 3 of NbAs(101), with [001] along [1-1-1], in 63.3 Å² and 168 atoms; the film is strained by +3.0% and −0.7% in the plane and −0.4% along its normal", "values": {"work_of_separation_J_per_m2": 3.5, "shortest_distance_across_A": 2.47, "contact_potential_eV": -0.38}, "standard_errors": {}, "definitions": {"work_of_separation_J_per_m2": "The energy to part the interface into two relaxed slabs, with the film still strained.", "shortest_distance_across_A": "The shortest distance between an atom of the substrate and one of the film.", "contact_potential_eV": "The film's work function less the substrate's, on the bare faces that join."}, "search": ["the learned potential PET-MAD, with D3's dispersion, relaxed 32 placings of 2 pairs of endings, and has a work of separation of 3.82 J/m² for this one", "NbAs ends, before relaxing and in one cell of its face, in As, Nb at 0.6 Å, Nb at 1.4 Å, As at 2.5 Å", "Nb₂B₃ ends, before relaxing and in one cell of its face, in Nb, B at 0.7 Å, B at 1.7 Å, Nb at 2.6 Å"], "other_endings": ["in the same DFT with NbAs ending in As, As at 0.8 Å, Nb at 1.4 Å, Nb at 2.2 Å, which ranks 0.13 J/m² behind: contact potential −1.26 eV and work of separation 3.53 J/m², with a bare work function of 5.36 eV for NbAs and B–As nearest across (its joined cell's furthest atom, of As, moved 0.28 Å)"], "bonding": "shortest distance across 2.47 Å (Nb–As, the film's atom first); contacts within 1.17 times their covalent radii and 0.7 Å of both atoms' shortest: Nb–As 12.6 per nm² at 2.47–3.13 Å, Nb–Nb 14.2 per nm² at 2.76–3.52 Å, B–Nb 1.6 per nm² at 2.88 Å", "structure": {"cell_A": [[1.727, 6.108, 0.0], [-10.361, 0.0, 0.0], [0.0, 0.0, 44.8]], "symbols": "As Nb Nb As As Nb Nb As As Nb Nb As As Nb Nb As As Nb Nb As As Nb Nb As As Nb Nb As As Nb Nb As As Nb Nb As As Nb Nb As As Nb Nb As As Nb Nb As Nb B B Nb B B Nb B B Nb Nb B B Nb B B Nb B B Nb Nb B B Nb B B Nb B B Nb Nb B B Nb B B Nb B B Nb Nb B B Nb B B Nb B B Nb Nb B B Nb B B Nb B B Nb Nb B B Nb B B Nb B B Nb Nb B B Nb B B Nb B B Nb Nb B B Nb B B Nb B B Nb Nb B B Nb B B Nb B B Nb Nb B B Nb B B Nb B B Nb Nb B B Nb B B Nb B B Nb", "substrate_atoms": 48, "positions_from_the_learned_potential_A": [[-5.2, 4.73, 6.56], [-5.18, 2.58, 7.83], [-6.91, 5.2, 8.52], [-6.91, 1.04, 9.05], [-5.18, 3.85, 9.98], [-5.18, 1.45, 11.03], [-6.91, 4.26, 11.87], [-6.91, 0.04, 12.43], [-5.18, 2.85, 13.26], [-5.18, 0.47, 14.34], [-6.92, 3.27, 15.18], [-5.18, 5.15, 15.69], [-5.15, 1.88, 16.52], [-6.91, 5.59, 17.62], [-6.9, 1.93, 18.44], [-5.32, 4.01, 18.89], [-1.75, 4.73, 6.56], [-1.72, 2.58, 7.83], [-3.46, 5.2, 8.52], [-3.45, 1.04, 9.05], [-1.73, 3.85, 9.98], [-1.73, 1.45, 11.03], [-3.45, 4.26, 11.87], [-3.45, 0.04, 12.43], [-1.73, 2.85, 13.26], [-1.72, 0.47, 14.35], [-3.43, 3.28, 15.18], [-1.72, 5.2, 15.74], [-1.63, 1.86, 16.57], [-3.54, 5.64, 17.64], [-3.39, 2.22, 18.43], [-1.84, 4.19, 18.74], [-8.66, 4.73, 6.56], [-8.63, 2.58, 7.83], [-0.0, 5.2, 8.52], [0.0, 1.04, 9.05], [-8.64, 3.85, 9.98], [-8.63, 1.45, 11.03], [-0.0, 4.26, 11.87], [0.0, 0.04, 12.43], [-8.63, 2.85, 13.26], [-8.64, 0.47, 14.35], [0.01, 3.3, 15.18], [-8.66, 5.18, 15.74], [-8.66, 1.86, 16.56], [-0.01, 5.66, 17.74], [0.09, 2.06, 18.71], [-8.62, 4.19, 18.93], [-5.84, 3.82, 38.24], [-4.69, 1.78, 37.55], [-4.26, 3.31, 36.61], [-6.28, 2.29, 35.71], [-4.26, 3.31, 34.82], [-4.69, 1.78, 33.93], [-5.84, 3.82, 33.06], [-4.69, 1.79, 32.16], [-4.26, 3.31, 31.19], [-6.28, 2.3, 30.47], [-4.26, 3.31, 28.63], [-6.28, 2.3, 27.91], [-5.84, 3.82, 26.94], [-4.69, 1.79, 26.04], [-5.84, 3.82, 25.16], [-6.28, 2.29, 24.28], [-7.42, 4.34, 23.4], [-6.26, 2.28, 22.48], [-5.85, 3.83, 21.61], [-7.87, 2.78, 20.9], [-2.68, 2.8, 38.24], [-1.53, 0.77, 37.55], [-1.1, 2.29, 36.61], [-3.11, 1.28, 35.71], [-1.1, 2.29, 34.82], [-1.53, 0.77, 33.93], [-2.68, 2.8, 33.06], [-1.53, 0.77, 32.16], [-1.1, 2.29, 31.19], [-3.11, 1.28, 30.47], [-1.1, 2.3, 28.63], [-3.11, 1.28, 27.91], [-2.68, 2.8, 26.94], [-1.53, 0.77, 26.04], [-2.68, 2.8, 25.16], [-3.12, 1.28, 24.27], [-4.26, 3.32, 23.38], [-3.12, 1.29, 22.46], [-2.68, 2.79, 21.57], [-4.75, 1.77, 20.74], [0.49, 1.78, 38.24], [-7.0, 5.86, 37.55], [-8.29, 1.28, 36.61], [0.06, 0.26, 35.71], [-8.29, 1.28, 34.82], [-7.0, 5.86, 33.93], [0.49, 1.79, 33.06], [-7.0, 5.86, 32.16], [-8.29, 1.28, 31.19], [0.05, 0.26, 30.47], [-8.29, 1.28, 28.63], [0.05, 0.26, 27.91], [0.49, 1.79, 26.94], [-6.99, 5.86, 26.04], [0.49, 1.78, 25.16], [0.06, 0.27, 24.26], [-1.09, 2.29, 23.37], [0.05, 0.28, 22.43], [0.46, 1.77, 21.45], [-1.57, 0.76, 20.72], [-6.71, 0.77, 38.24], [-3.83, 4.84, 37.55], [-5.12, 0.26, 36.61], [-5.41, 5.35, 35.71], [-5.12, 0.26, 34.82], [-3.83, 4.84, 33.93], [-6.71, 0.77, 33.06], [-3.83, 4.84, 32.16], [-5.13, 0.26, 31.19], [-5.42, 5.35, 30.47], [-5.13, 0.26, 28.63], [-5.41, 5.35, 27.91], [-6.71, 0.77, 26.94], [-3.83, 4.84, 26.04], [-6.71, 0.76, 25.16], [-5.41, 5.35, 24.27], [-8.29, 1.25, 23.38], [-5.41, 5.34, 22.44], [-6.73, 0.74, 21.55], [-7.0, 5.86, 20.67], [-1.82, 5.86, 38.24], [-0.66, 3.82, 37.55], [-0.23, 5.35, 36.61], [-2.25, 4.33, 35.71], [-0.23, 5.35, 34.82], [-0.66, 3.82, 33.93], [-1.81, 5.86, 33.06], [-0.66, 3.82, 32.16], [-0.23, 5.35, 31.19], [-2.25, 4.33, 30.47], [-0.23, 5.35, 28.63], [-2.25, 4.33, 27.91], [-1.82, 5.86, 26.94], [-0.66, 3.82, 26.04], [-1.82, 5.86, 25.17], [-2.25, 4.33, 24.28], [-5.13, 0.25, 23.39], [-2.24, 4.33, 22.49], [-1.82, 5.88, 21.62], [-3.75, 4.83, 20.76], [1.35, 4.84, 38.24], [-7.86, 2.8, 37.55], [-7.43, 4.33, 36.61], [0.92, 3.31, 35.71], [-7.43, 4.33, 34.82], [-7.86, 2.8, 33.93], [1.35, 4.84, 33.06], [-7.86, 2.8, 32.16], [-7.43, 4.33, 31.19], [0.92, 3.31, 30.47], [-7.43, 4.33, 28.63], [0.92, 3.31, 27.91], [1.35, 4.84, 26.94], [-7.86, 2.8, 26.04], [1.35, 4.84, 25.16], [0.92, 3.31, 24.28], [-0.23, 5.37, 23.41], [0.93, 3.31, 22.51], [1.36, 4.87, 21.64], [-0.6, 3.88, 20.87]], "relaxed_positions_A": [[-5.2, 4.73, 6.56], [-5.18, 2.58, 7.83], [-6.91, 5.2, 8.52], [-6.91, 1.04, 9.05], [-5.18, 3.85, 9.98], [-5.18, 1.45, 11.03], [-6.91, 4.26, 11.87], [-6.91, 0.04, 12.43], [-5.18, 2.85, 13.26], [-5.17, 0.47, 14.35], [-6.92, 3.27, 15.18], [-5.19, 5.15, 15.68], [-5.14, 1.88, 16.56], [-6.9, 5.59, 17.61], [-6.88, 1.96, 18.48], [-5.29, 4.08, 18.91], [-1.75, 4.73, 6.56], [-1.72, 2.58, 7.83], [-3.46, 5.2, 8.52], [-3.45, 1.04, 9.05], [-1.73, 3.85, 9.98], [-1.73, 1.45, 11.03], [-3.45, 4.26, 11.87], [-3.45, 0.04, 12.43], [-1.73, 2.85, 13.26], [-1.72, 0.48, 14.36], [-3.43, 3.28, 15.18], [-1.71, 5.19, 15.75], [-1.65, 1.87, 16.6], [-3.54, 5.63, 17.61], [-3.36, 2.26, 18.47], [-1.82, 4.26, 18.78], [-8.66, 4.73, 6.56], [-8.63, 2.58, 7.83], [-0.0, 5.2, 8.52], [0.0, 1.04, 9.05], [-8.64, 3.85, 9.98], [-8.63, 1.45, 11.03], [0.0, 4.26, 11.87], [0.0, 0.04, 12.43], [-8.63, 2.85, 13.26], [-8.64, 0.47, 14.35], [0.01, 3.28, 15.19], [-8.65, 5.17, 15.74], [-8.65, 1.87, 16.59], [0.01, 5.66, 17.72], [0.06, 2.14, 18.67], [-8.57, 4.2, 18.95], [-5.87, 3.83, 38.33], [-4.72, 1.8, 37.64], [-4.29, 3.33, 36.7], [-6.3, 2.31, 35.79], [-4.29, 3.33, 34.91], [-4.72, 1.8, 34.02], [-5.87, 3.84, 33.15], [-4.72, 1.8, 32.24], [-4.29, 3.33, 31.28], [-6.3, 2.31, 30.56], [-4.29, 3.33, 28.71], [-6.3, 2.31, 27.99], [-5.87, 3.84, 27.03], [-4.72, 1.8, 26.12], [-5.86, 3.83, 25.23], [-6.3, 2.3, 24.34], [-7.44, 4.36, 23.46], [-6.28, 2.29, 22.53], [-5.87, 3.83, 21.68], [-7.9, 2.8, 20.95], [-2.7, 2.82, 38.33], [-1.55, 0.78, 37.64], [-1.12, 2.31, 36.7], [-3.13, 1.29, 35.79], [-1.12, 2.31, 34.91], [-1.55, 0.78, 34.02], [-2.7, 2.82, 33.15], [-1.55, 0.78, 32.24], [-1.12, 2.31, 31.28], [-3.14, 1.29, 30.56], [-1.12, 2.31, 28.71], [-3.14, 1.29, 27.99], [-2.7, 2.82, 27.03], [-1.55, 0.78, 26.12], [-2.7, 2.82, 25.23], [-3.13, 1.3, 24.34], [-4.28, 3.33, 23.44], [-3.15, 1.31, 22.51], [-2.7, 2.8, 21.62], [-4.77, 1.81, 20.81], [0.46, 1.8, 38.33], [-7.02, 5.87, 37.64], [-8.32, 1.29, 36.7], [0.03, 0.27, 35.79], [-8.32, 1.29, 34.91], [-7.02, 5.87, 34.02], [0.46, 1.8, 33.15], [-7.02, 5.87, 32.24], [-8.32, 1.29, 31.28], [0.03, 0.27, 30.56], [-8.32, 1.29, 28.71], [0.03, 0.27, 27.99], [0.46, 1.8, 27.03], [-7.02, 5.87, 26.12], [0.46, 1.8, 25.23], [0.03, 0.28, 24.33], [-1.12, 2.3, 23.44], [0.01, 0.3, 22.47], [0.43, 1.78, 21.51], [-1.61, 0.77, 20.78], [-6.73, 0.78, 38.33], [-3.86, 4.85, 37.64], [-5.15, 0.27, 36.7], [-5.44, 5.36, 35.79], [-5.15, 0.27, 34.91], [-3.86, 4.85, 34.02], [-6.73, 0.78, 33.15], [-3.86, 4.86, 32.24], [-5.15, 0.27, 31.28], [-5.44, 5.36, 30.56], [-5.15, 0.27, 28.71], [-5.44, 5.36, 27.99], [-6.73, 0.78, 27.03], [-3.85, 4.86, 26.12], [-6.74, 0.78, 25.22], [-5.44, 5.36, 24.33], [-8.33, 1.28, 23.43], [-5.44, 5.36, 22.48], [-6.76, 0.76, 21.57], [-7.03, 5.84, 20.72], [-1.84, 5.87, 38.33], [-0.69, 3.83, 37.64], [-0.26, 5.36, 36.7], [-2.27, 4.34, 35.79], [-0.26, 5.36, 34.91], [-0.69, 3.84, 34.02], [-1.84, 5.87, 33.15], [-0.69, 3.84, 32.24], [-0.26, 5.36, 31.28], [-2.27, 4.35, 30.56], [-0.26, 5.37, 28.71], [-2.27, 4.35, 27.99], [-1.84, 5.87, 27.03], [-0.69, 3.84, 26.12], [-1.84, 5.88, 25.23], [-2.27, 4.34, 24.35], [-5.16, 0.26, 23.45], [-2.26, 4.34, 22.54], [-1.84, 5.91, 21.66], [-3.76, 4.84, 20.84], [1.33, 4.85, 38.33], [-7.88, 2.82, 37.64], [-7.45, 4.34, 36.7], [0.89, 3.33, 35.79], [-7.45, 4.35, 34.91], [-7.88, 2.82, 34.02], [1.33, 4.86, 33.15], [-7.88, 2.82, 32.24], [-7.45, 4.35, 31.28], [0.89, 3.33, 30.56], [-7.45, 4.35, 28.71], [0.89, 3.33, 27.99], [1.33, 4.86, 27.03], [-7.88, 2.82, 26.12], [1.33, 4.86, 25.23], [0.9, 3.32, 24.35], [-0.25, 5.37, 23.46], [0.9, 3.32, 22.56], [1.32, 4.88, 21.7], [-0.64, 3.89, 20.91]], "largest_force_eV_per_A": 0.025}, "run_times": ["structure search with the learned potential PET-MAD and D3 (168 atoms): 277 s on 16 vCPUs (AMD EPYC).", "r²SCAN+rVV10 relaxation of a slab in our DFT code, 5 runs (48 to 168 atoms): 78 to 981 s each on 16 vCPUs (Intel Xeon).", "r²SCAN+rVV10 single point of a slab in our DFT code, 4 runs (48 to 168 atoms): 41 to 541 s each on 16 vCPUs (AMD EPYC, Intel Xeon).", "r²SCAN+rVV10 single point of a slab in our DFT code (120 atoms): 606 s on 16 vCPUs (Intel Xeon)."]}